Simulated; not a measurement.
{"formula": "MnS", "space_group": "Fm-3m", "property": "lattice thermal conductivity", "of": {"temperature_K": 300}, "method": {"name": "the phonons' Boltzmann equation with three-phonon, four-phonon and isotope scattering but none by spins, and wave-like tunnelling between branches, on forces from r²SCAN", "program": "The DFT code, phono3py 4.13 and FourPhonon 1.3, with our own scripts for the force constants", "known_error": "In our test of r²SCAN near 300 K on 7 crystals with such strongly damped phonons, it was typically a factor of 1.4 from the measured value, and mostly too low. None of those was a metal or a magnet, or held hydrogen."}, "notes": ["The conductivity is a mean over directions, for the perfect lattice as it is at 0 K, whether or not that survives to this temperature.", "The force constants were fitted to the forces in 66 randomly displaced supercells, with Born charges found by perturbation theory with PBEsol+U, on the crystal as relaxed in that, with a U of 3.9 eV on Mn.", "The strongest bonds set the cubic forces' share, which says little of a loosely held atom.", "The carriers' medians are weighted by the heat that each mode carries, and that of the free path needn't be the product of the other two. These medians follow whichever modes still carry the heat, so more scattering can raise them.", "Branches are counted from the lowest at each wavevector.", "The phonons' mesh has 9,261 wavevectors, and a listed mode's share of the heat is that of all its equivalent wavevectors together. The modes nearest Γ also stand for the longer waves that the mesh misses, so their shares, and those of the lowest frequencies, depend on the mesh. The four-phonon rates are sampled at random, so the lifetime and share of a mode that is scattered mostly that way can be far off.", "Tunnelling between branches is in the conductivity, and is left out of the shares of the heat and of the medians.", "The grains' walls are taken to scatter every phonon.", "The heat capacity and the diffusivity too are the vibrations' alone.", "Wavevectors q are in the reciprocal axes of the conventional cell.", "The remaining notes are on the crystal's structure and ground state.", "A real form can lie above another if it is made at high pressure or temperature. DFT can also misrank two forms, as r²SCAN puts rutile above anatase, and hcp Co above bcc.", "The competing phase MnS in space group F-43m has its ions in tetrahedra, and isn't the usual form, which is rock salt.", "r²SCAN can choose the wrong magnetic order, or give one to a crystal that really has none."], "caution": "Some of these results are doubtful; see the notes after them.", "structure": {"cell": {"a": 5.168}, "sites": [["Mn", "4a", 0, 0, 0], ["S", "4b", 0.5, 0.5, 0.5]], "relaxed_in": "r²SCAN", "starting_structure": "a measured one from the Crystallography Open Database"}, "values": {"conductivity_W_per_m_K": 5.9, "isotopically_pure_conductivity_W_per_m_K": 5.9, "conductivity_in_100_nm_grains_W_per_m_K": 3.3, "frequency_below_which_heat_is_carried_in_100_nm_grains_cm-1": {"50%": 117, "90%": 213}, "percent_of_heat_by_the_lowest_three_branches_in_100_nm_grains": 83, "lattice_thermal_diffusivity_mm2_per_s": 2.6, "isochoric_heat_capacity_MJ_per_m3_K": 2.25, "heat_carriers": {"median_free_path_nm": 48, "median_speed_km_per_s": 3.2, "median_lifetime_ps": 15, "percent_of_heat_capacity_that_carries_half_the_heat": 0.3}, "frequency_below_which_heat_is_carried_cm-1": {"50%": 49, "90%": 171}, "percent_of_heat_by_frequency_cm-1": {"0 to 25": 19, "25 to 50": 34, "50 to 75": 9, "75 to 100": 8, "100 to 125": 4, "125 to 150": 10, "150 to 175": 8, "175 to 200": 2, "200 to 225": 3, "over 225": 4}, "percent_of_heat_by_branch": {"1": 24, "2": 22, "3": 44, "4": 2, "5": 7, "6": 0}, "modes_that_carry_the_most_heat": [{"branch": 3, "at": "q = (1/21, 1/21, 1/21)", "equivalent_wavevectors": 8, "frequency_cm-1": 31, "speed_km_per_s": 5.8, "lifetime_ps": 130, "percent_of_heat": 14.1}, {"branch": 2, "at": "q = (2/21, 0, 0)", "equivalent_wavevectors": 6, "frequency_cm-1": 20, "speed_km_per_s": 3.2, "lifetime_ps": 340, "percent_of_heat": 8.2}, {"branch": 1, "at": "q = (2/21, 0, 0)", "equivalent_wavevectors": 6, "frequency_cm-1": 20, "speed_km_per_s": 3.2, "lifetime_ps": 340, "percent_of_heat": 8.2}, {"branch": 2, "at": "q = (2/21, 2/21, 0)", "equivalent_wavevectors": 12, "frequency_cm-1": 28, "speed_km_per_s": 3.2, "lifetime_ps": 120, "percent_of_heat": 4.6}, {"branch": 1, "at": "q = (4/21, 2/21, 0)", "equivalent_wavevectors": 24, "frequency_cm-1": 44, "speed_km_per_s": 2.9, "lifetime_ps": 61, "percent_of_heat": 3.1}, {"branch": 3, "at": "q = (2/21, 2/21, 0)", "equivalent_wavevectors": 12, "frequency_cm-1": 50, "speed_km_per_s": 5.5, "lifetime_ps": 17, "percent_of_heat": 2.0}, {"branch": 1, "at": "q = (1/7, 1/21, 1/21)", "equivalent_wavevectors": 24, "frequency_cm-1": 33, "speed_km_per_s": 3.0, "lifetime_ps": 32, "percent_of_heat": 1.9}, {"branch": 3, "at": "q = (2/21, 2/21, 2/21)", "equivalent_wavevectors": 8, "frequency_cm-1": 61, "speed_km_per_s": 5.6, "lifetime_ps": 24, "percent_of_heat": 1.7}], "heat_capacity_weighted_anharmonic_linewidth_percent_of_frequency": 6.6, "cubic_forces_at_classical_thermal_displacements_percent_of_harmonic": 23, "four_phonon_percent_of_heat_carrying_phonons_scattering": 27, "tunnelling_percent_of_conductivity": 3}, "ground_state": {"method": "r²SCAN", "program": "dft", "energy_above_hull_meV_per_atom": 45, "magnetic_order": "antiferromagnetic"}, "notes_on_the_results": {"notes": ["These force constants put the top of the spectrum at 303 cm⁻¹, where frozen waves give 320, so the fit is doubtful.", "The forces are those of the antiferromagnetic state that was calculated, at 0 K. Its spins then have less symmetry than the crystal, so the fit averages the force constants over their domains, and misses the harmonic forces by 8.6%. Heat that the spins carry is left out, and so is their scattering of phonons. That scattering would lower the lattice's part, above all where the spins are disordered. In our test at 300 K, MnF₂, MnO and MnTe, and NiO and Fe₂O₃ with a U, came out at 0.7 to 1.4 times their measured conductivities, but Cr₂O₃ at 3.4 times.", "The conductivity would be 41% higher without four-phonon scattering, and 1% higher in the relaxation-time approximation.", "Our own correction for the longest sound waves, which phono3py's mesh samples poorly, gives 14% of the conductivity.", "Tunnelling isn't calculated again for the mean values without four-phonon scattering, with one isotope of each element and in grains, but is held at 0.19 W/(m K).", "By the fitted force constants, the lowest optical mode at Γ is 178 cm⁻¹, with 63% of its kinetic energy on S and 37% on Mn; and the lowest mode of the waves that double the cell, at X, is 83 cm⁻¹, moving the atoms mostly across the wavevector, with 86% of its kinetic energy on Mn and 14% on S.", "At 300 K its phonons are strongly damped. Heat then also shifts their frequencies, which is left out, and can change the value by a third or more.", "A separate calculation of its harmonic spectrum, by frozen waves, found no imaginary mode at its own wavevectors.", "The remaining notes are on the crystal's structure and ground state.", "The crystal lies 45 meV per atom above another structure of this formula, a measured one (COD 9008854) in space group F-43m.", "In its magnetic order, a distortion strains the crystal by up to 0.4%, which is averaged out in the structure that is given.", "Without a U, the gap in r²SCAN of a compound with moments on an open d shell can be several times too narrow."]}, "run_times": {"this_property": ["Drawing of randomly displaced supercells: 1 s on 4 vCPUs (AMD EPYC).", "r²SCAN single point, 54 runs (spin-polarised): from 9 s (24 atoms, 15 k-points) to 43 s (32 atoms, 36 k-points) on 16 vCPUs (AMD EPYC), summing to 16 min.", "r²SCAN single point, 16 runs (spin-polarised): from 25 s (16 atoms, 3×3×3 k-mesh) to 42 s (20 atoms, 18 k-points) on 4 vCPUs (AMD EPYC), summing to 9.2 min.", "PBEsol+U single point, 2 runs (4 atoms, spin-polarised): 5 s (196 k-points) and 7 s (500 k-points) on 4 vCPUs (AMD EPYC).", "PBEsol+U relaxation (4 atoms, 196 k-points, spin-polarised, 5 steps): 8 s on 4 vCPUs (AMD EPYC).", "PBEsol+U single point with band energies, 2 runs (4 atoms, 500 k-points, spin-polarised): 5 s (bands at 8 k-points) and 10 s (bands at 99 k-points) on 4 vCPUs (AMD EPYC).", "PBEsol+U DFPT permittivity and Born charges with their ground state (4 atoms, 242 k-points, 1,936-point k-mesh for the field's response in a reduced basis, 3,872-point k-mesh for the sum of the electric susceptibility, spin-polarised): 2.5 min on 16 vCPUs (AMD EPYC).", "phono3py and FourPhonon, phonon Boltzmann transport with three-phonon scattering and randomly sampled four-phonon processes, after a fit of force constants to given forces (2 atoms, 9,261 three-phonon q-points): 90 s on 16 vCPUs (AMD EPYC).", "Together these used 5.9 vCPU-hours."]}}